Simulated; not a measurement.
{"formula": "Cd3(BO3)2", "space_group": "Pnnm", "property": "Seebeck coefficient against doping and temperature", "of": {"carriers": "electrons"}, "method": {"name": "Boltzmann equation at a constant relaxation time, on r²SCAN's bands with spin–orbit coupling", "program": "The DFT code and BoltzTraP2 26.3.1", "known_error": "In our only tests with gaps over 1 eV in r²SCAN, on three oxides and TiCoSb, whose gaps reach 2.2 eV, it fell short of all 14 measured coefficients, typically by a third. Our checks add no k-points between the lines that a note describes, so a value can occasionally be off by several times what they show, above all where many bands cross near an edge, as in a supercell."}, "notes": ["Each mass is that of one parabolic band with as many electrons and the same conductivity or Seebeck coefficient.", "The values without an axis are for grains of all orientations side by side.", "While one sign of carrier conducts, the coefficient depends on how the relaxation time changes with energy, and not on its length. The second set of values has scattering in proportion to the density of states, which in doped crystals missed measurements by more, nearly always falling short, and sometimes had the wrong sign.", "The highest power factor is sought among the dopings of 10¹⁷ to 10²¹ per cm³ that give the coefficient the carriers' own sign, and leave the Fermi level within 0.5 eV of the gap.", "Doping only moves the Fermi level in the static crystal's bands, which is crude at 10²¹ per cm³. Phonon drag and polarons are left out, and whether the crystal can be so doped or so heated isn't calculated.", "The remaining notes are on the crystal's structure and ground state.", "The gap of an oxide of Zn, Cd, In or tetravalent Sn in r²SCAN is often half the real one."], "structure": {"cell": {"a": 4.789, "b": 5.994, "c": 9.033}, "sites": [["Cd", "2a", 0, 0, 0], ["Cd", "4f", 0, 0.5, 0.1886], ["B", "4g", 0.4655, 0.2594, 0], ["O", "4g", 0.2576, 0.6803, 0], ["O", "8h", 0.1793, 0.7179, 0.3692]], "relaxed_in": "r²SCAN", "starting_structure": "a measured one from the Crystallography Open Database"}, "values": {"net_doping_per_cm3": [1e+18, 1e+19, 1e+20, 1e+21], "seebeck_coefficient_microvolt_per_K": {"300 K": [-368, -181, -53, null], "600 K": [-458, -264, -100, null], "900 K": [-512, -316, -139, null]}, "seebeck_coefficient_with_scattering_by_density_of_states_microvolt_per_K": {"300 K": [-323, -142, -33, null], "600 K": [-411, -219, -67, null], "900 K": [-462, -267, -97, null]}, "seebeck_coefficient_by_axis_microvolt_per_K": {"a": {"300 K": [-368, -181, -53, null], "600 K": [-458, -264, -100, null], "900 K": [-512, -316, -138, null]}, "b": {"300 K": [null, null, -54, null], "600 K": [-459, -265, -101, null], "900 K": [-513, -317, -140, null]}, "c": {"300 K": [-368, null, -53, null], "600 K": [-458, -264, -100, null], "900 K": [-511, -315, -138, null]}}, "conductivity_over_relaxation_time_1e18_per_ohm_m_s": {"300 K": [0.073, 0.73, 6.9, null], "600 K": [0.071, 0.71, 6.8, null], "900 K": [0.069, 0.69, 6.6, null]}, "conductivity_over_relaxation_time_by_axis_1e18_per_ohm_m_s": {"a": {"300 K": [0.074, 0.73, 6.9, null], "600 K": [0.071, 0.71, 6.8, null], "900 K": [0.069, 0.69, 6.6, null]}, "b": {"300 K": [null, null, 7.1, null], "600 K": [0.074, 0.73, 7.1, null], "900 K": [0.072, 0.72, 6.9, null]}, "c": {"300 K": [0.071, null, 6.6, null], "600 K": [0.069, 0.68, 6.5, null], "900 K": [0.067, 0.66, 6.4, null]}}, "fermi_level_above_the_conduction_band_bottom_eV": {"300 K": [-0.04, 0.03, 0.2, null], "600 K": [-0.15, -0.02, 0.19, null], "900 K": [-0.27, -0.08, 0.17, null]}, "conductivity_mass_in_electron_masses": {"300 K": [0.38, 0.39, 0.41, null], "600 K": [0.4, 0.4, 0.42, null], "900 K": [0.41, 0.41, 0.42, null]}, "seebeck_mass_in_electron_masses": {"300 K": [0.38, 0.38, 0.39, null], "600 K": [0.38, 0.38, 0.39, null], "900 K": [0.39, 0.39, 0.39, null]}, "highest_power_factor_over_relaxation_time_1e10_W_per_m_K2_s": {"300 K": null, "600 K": 7.1, "900 K": 13}, "doping_at_that_power_factor_per_cm3": {"300 K": null, "600 K": 6e+19, "900 K": 1e+20}, "seebeck_coefficient_at_that_power_factor_microvolt_per_K": {"300 K": null, "600 K": -132, "900 K": -134}, "gap_of_these_bands_eV": 2.11}, "ground_state": {"method": "r²SCAN", "program": "dft", "energy_above_hull_meV_per_atom": 0, "magnetic_order": "none"}, "notes_on_the_results": {"notes": ["The bands have a gap of 2.11 eV, against a gap of 2.11 eV without spin–orbit coupling.", "Within 0.3 eV of their bottom, the conduction bands have minima at Γ (one valley).", "The sums count the calculated bands' states within 1.2 eV of the band edges, with BoltzTraP2's limit on the Fermi function's argument (fd._FD_XMAX) set to 60. For the second set, our script finds the mean squared velocity at each energy in bins of 0.005 meV, on up to eight randomly shifted k-meshes.", "BoltzTraP2 interpolated the bands from 365 k-points that symmetry leaves distinct, and misses further points near the edges by about 1 meV. The crystal's lattice planes lie up to 9.0 Å apart, so each k-point near a band edge was put on a line of 12 across the zone, at right angles to those planes. As a check, the sums were repeated with lines of half as many, and with a Fourier series that is smoother from one line to the next, each time with other random shifts. That changes the given tables of Seebeck coefficients and conductivities by 5% or less, with a coefficient's size taken as at least 86 μV/K and at most 500. Any that it changes by over 5%, or doesn't give, is null, as is an axis's coefficient wherever its conductivity is. So is any mass or power factor that rests on one, or itself changes by over 10%, or whose best doping isn't settled.", "A Seebeck coefficient is also null where the Fermi level would lie over 0.5 eV beyond the gap, which wasn't calculated."]}, "run_times": {"this_property": ["r²SCAN+SOC single point with band energies, 3 runs (22 atoms, 36 k-points): from 27 s (bands at 29 k-points) to 55 s (bands at 74 k-points) on 16 vCPUs (Intel Xeon), summing to 2.1 min.", "r²SCAN+SOC single point with band energies, 2 runs (22 atoms, 36 k-points, bands at 128 k-points): 1.9 to 4.4 min each on 16 vCPUs (Intel Xeon).", "BoltzTraP2, band interpolation and Boltzmann transport, 3 runs (22 atoms, 10 bands): from 7 s (238 irreducible k-points) to 10 s (365 irreducible k-points) on 4 vCPUs (AMD EPYC), summing to 24 s.", "BoltzTraP2, band interpolation and search for valleys (22 atoms, 10 bands, 115 irreducible k-points): 2 s on 4 vCPUs (Intel Xeon).", "Together these used 2.3 vCPU-hours."]}}